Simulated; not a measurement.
{"formula": "Cs2PdPt3O6", "space_group": "R-3m", "property": "spin–orbit splittings at the band edges", "method": {"name": "r²SCAN with spin–orbit coupling", "program": "dft", "known_error": "In our tests on 11 semiconductors with no atom heavier than tellurium, r²SCAN's split-off energies were typically 5% under the measured ones (in Carrier and Wei, arXiv:cond-mat/0403409), while its gaps are usually too narrow, and its spin splittings have had only one test against measurement (Sakano et al., arXiv:1205.3005)."}, "notes": ["The bands, and so the gap, were made self-consistent with spin–orbit coupling, with no atom moved.", "The crystal has an inversion, which with time reversal keeps every level twofold, so no band's spins are split.", "Coordinates of k are in the reciprocal axes of the conventional cell.", "The remaining notes are on the crystal's structure and ground state.", "With spin–orbit coupling a gap in r²SCAN is usually too narrow, so it needn't be nearer the real one than the gap without."], "caution": "Some of these results are doubtful; see the notes after them.", "values": {"r²SCAN_gap_without_the_coupling_eV": 0.31, "r²SCAN_gap_with_the_coupling_eV": 0.07, "valence_top_at": "Γ", "conduction_bottom_at": "zone-boundary point k = (0, 0.5, 1)", "valence_spin_splitting_meV": 0, "valence_spin_splitting_coefficient_α_eV_Å": 0, "conduction_spin_splitting_meV": 0, "conduction_spin_splitting_coefficient_α_eV_Å": 0}, "structure": {"cell": {"a": 6.264, "c": 19.402}, "sites": [["Cs", "6c", 0, 0, 0.1791], ["Pd", "3a", 0, 0, 0], ["Pt", "9e", 0.5, 0, 0], ["O", "18h", 0.1652, 0.8348, 0.6174]], "relaxed_in": "r²SCAN", "starting_structure": "a calculated one, made by putting other elements into a structure from the Materials Project or the Crystallography Open Database and relaxing it with the learned potential PET-OMat"}, "ground_state": {"method": "r²SCAN", "program": "dft", "energy_above_hull_meV_per_atom": 66, "magnetic_order": "none"}, "notes_on_the_results": {"notes": ["In so narrow a gap the coupling may have inverted the bands, which this calculation doesn't check.", "Without the coupling, neither edge is a threefold level that lies clear of the other bands, so no split-off energy is given.", "The remaining notes are on the crystal's structure and ground state.", "In r²SCAN, a gap as narrow as this crystal's is often half the real one, or less."]}, "run_times": {"this_property": ["r²SCAN+SOC single point with band energies (12 atoms, 108 k-points, with a search for the band edges over many further k-points): 16 s on 16 vCPUs (Intel Xeon)."]}}